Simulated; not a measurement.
{"material": "amorphous SiO₂/largely crystalline HfO₂ with an oxide layer of 50% Dy and 50% Pa", "family": "dipole layers between amorphous silica and largely crystalline hafnia", "design": {"dopant": "Dy", "codopant": "Pa", "share": 50}, "added_cations_1e14_per_cm2": {"Dy": 3.63, "Pa": 3.63}, "method": "Learned potentials made this structure. NEP89 quenched the two films, and PET-MAD relaxed them, and then, with every mass set to 25 u, melted the middle of the stack at 5000 K, held it at 3200 K for 4.5 ps, cooled it to 1400 K in 9 ps and then to 100 K, and relaxed it. r²SCAN in our DFT code at 500 eV (PAW, Γ point, dipole correction) then relaxed it for up to 12 steps, towards 0.12 eV/Å. Atoms tagged 0 stayed where the potentials put them, and those tagged 2 moved as one body. The undoped stacks' and crystalline oxides' values were calculated beforehand in our DFT code, with the same PAW files. A threshold shift is the vacuum step of a blank, which is the same stack with a layer of HfO₂, less this stack's. The learned potential is poor for open 4f shells, so it melted Y in place of Dy, and only the DFT relaxation tells the two apart. There Dy is trivalent, with its 4f electrons held in the core, so their levels are left out of the gap.", "check_against_measurements": "This method missed its check: for six elements, differences between mean shifts were 0.32 V off, where 0.25 was allowed and predicting no change gives 0.44. That supports a large change's direction, and not its size. The other quantities are unchecked. Measured with Dy alone, in other stacks: about −0.25 V from a 1 nm cap, of which an unknown share reached the interface (Van Elshocht et al., Journal of Vacuum Science and Technology B 27, 209, 2009). No measured shift was compared for Pa.", "limits": "There is no silicon channel, gate metal or fixed charge, and the layer was put at the interface by hand. The potentials have no explicit long-range electrostatics. PET-MAD's energies favour large dipoles more than r²SCAN's do, so it probably exaggerates differences between layers. The slab's free faces can set its gap. The melt's height is fixed by an assumed volume for each oxide, which the added thickness mostly repeats.", "note": "This is one small glass. Its step scatters from glass to glass by 0.6 to 1.2 V, depending on the layer, so only the mean of many is a prediction. A state's shares are as our DFT code divides it among the atoms, and another division would give other shares.", "caution": "Some of these results are doubtful; see the notes after them.", "zero_of_the_shifts": "The blank only adds HfO₂ to HfO₂, which should shift nothing, yet its vacuum step lies 0.26 ± 0.05 V from that of the stack with no layer, for an unknown cause. So the zero of these shifts is unsure by about that much, and those from the blank were mostly more negative than the measured ones. This layer's mean shift is negative from the blank and positive from the stack with no layer, so the calculation doesn't show which way it moves a threshold.", "threshold_shift_of_all_cells_V": {"mean": -0.192, "standard_error": 0.068, "cells": 128, "mean_from_the_stack_with_no_layer": 0.073}, "r2SCAN": {"vacuum_step_hafnia_less_silica_eV": 0.105, "slab_gap_eV": 2.75, "highest_filled_state_shares": {"Si": 0.0, "O": 0.94, "Hf": 0.06, "Pa": 0.0, "Dy": 0.0}, "lowest_empty_state_shares": {"Si": 0.0, "O": 0.11, "Hf": 0.01, "Pa": 0.89, "Dy": 0.0}, "threshold_shift_V": -1.645, "largest_force_left_eV_per_angstrom": 0.116, "dopants": {"Dy": {"effective_coordination_number": 5.25, "oxygen_bond_angstrom": 2.258, "share_of_its_oxygens_on_Si": 0.5, "share_of_its_oxygens_on_Hf": 0.45}, "Pa": {"effective_coordination_number": 5.66, "oxygen_bond_angstrom": 2.202, "share_of_its_oxygens_on_Si": 0.06, "share_of_its_oxygens_on_Hf": 0.67}}, "Si_O_Si_bridges": 42, "oxygens_on_one_Si": 12, "O_O_bonds": 0}, "structure_from_the_learned_potentials": {"cell_angstrom": [10.5, 10.5, 30.0], "elements": "Si O Si O O O O Si Si Si O Si Si O O O O O Si O O O Si Si O O Si O O Si Si O Si O O O O O Si O O Si O O O O O Si Si O O O O Si Si O O O O O O Si Si O O O O Si O Si O O O Hf Hf O Hf Hf O Hf Hf O O O O O O O O O Hf Hf Hf O O O O O O O Hf Hf Hf Hf O O O O Hf O O O Hf O O Hf O O O O O Hf O O O O O Hf O O O O Hf O Hf Hf Hf Hf O O O O O Hf O O Pa O Pa Dy O O O O Dy O O O O Dy O O O O O Pa Dy Pa", "tags": "111110010000110110011101010101100001001110000101001011000001110010111011222111211211211111222111121211121212111112122212112122121112111112111221111111111111111111111111", "positions_angstrom": [[7.477, 6.353, 10.182], [0.633, 8.318, 10.712], [4.888, 6.325, 12.056], [3.608, 2.297, 12.78], [7.236, 0.293, 10.074], [4.228, 0.771, 6.189], [3.615, 0.023, 8.543], [10.416, 6.94, 10.253], [8.544, 1.323, 6.305], [1.654, 8.799, 6.809], [7.317, 7.693, 6.286], [6.32, 3.353, 6.341], [7.812, 7.32, 15.363], [7.521, 3.343, 9.461], [10.498, 6.438, 8.73], [3.488, 7.594, 16.208], [9.841, 3.469, 10.443], [3.289, 8.769, 6.64], [4.272, 9.977, 7.158], [4.355, 7.545, 9.194], [0.554, 10.153, 12.481], [10.227, 9.739, 15.47], [1.027, 1.058, 6.02], [5.926, 3.386, 9.274], [3.034, 5.487, 8.206], [5.235, 2.793, 10.645], [7.544, 6.204, 6.928], [8.821, 7.251, 10.5], [8.376, 9.32, 8.169], [5.123, 2.322, 12.236], [8.315, 3.554, 10.807], [3.107, 3.1, 7.315], [0.102, 6.146, 7.15], [7.594, 2.522, 5.756], [7.888, 10.376, 5.889], [1.436, 3.184, 11.819], [9.104, 5.886, 6.621], [1.35, 9.315, 8.351], [0.796, 4.079, 10.682], [9.696, 10.492, 10.154], [4.388, 7.8, 12.476], [2.081, 4.222, 7.85], [1.308, 1.248, 7.626], [0.946, 4.78, 6.843], [2.177, 1.953, 5.242], [0.562, 5.674, 11.081], [8.712, 1.345, 7.949], [7.394, 0.79, 11.647], [7.343, 9.203, 6.889], [6.665, 4.953, 6.348], [6.035, 2.802, 13.467], [1.139, 9.95, 5.762], [5.78, 0.756, 12.073], [4.106, 5.962, 9.331], [8.544, 0.18, 9.073], [5.803, 9.532, 7.281], [6.145, 2.661, 7.819], [0.892, 7.412, 6.5], [7.179, 6.339, 8.507], [8.103, 10.381, 12.735], [1.524, 3.769, 9.286], [0.535, 9.965, 10.906], [2.012, 0.276, 8.737], [4.918, 3.121, 5.504], [6.451, 2.475, 15.912], [10.025, 1.533, 5.66], [1.628, 0.493, 10.251], [2.142, 2.897, 13.261], [5.296, 4.842, 9.06], [3.613, 2.255, 6.015], [3.837, 5.696, 10.937], [6.213, 6.965, 11.019], [2.074, 9.698, 22.909], [9.08, 8.026, 24.04], [0.341, 5.59, 22.431], [9.304, 4.428, 18.46], [9.159, 2.7, 21.863], [0.624, 5.342, 18.563], [9.09, 4.6, 22.937], [6.18, 4.468, 14.857], [5.43, 7.874, 20.29], [7.331, 6.782, 24.167], [1.573, 1.596, 14.097], [7.264, 1.214, 21.631], [5.578, 1.634, 23.614], [3.729, 9.018, 20.686], [2.325, 10.169, 15.742], [7.753, 8.92, 14.855], [9.139, 1.864, 20.01], [3.87, 6.399, 20.414], [3.821, 0.299, 23.446], [7.322, 0.298, 23.458], [5.578, 8.035, 24.033], [9.174, 6.854, 14.517], [3.805, 3.689, 21.408], [4.574, 4.309, 16.347], [3.112, 9.458, 18.271], [3.833, 9.221, 24.75], [0.63, 0.876, 17.697], [9.081, 1.63, 23.63], [0.219, 0.596, 19.614], [0.42, 1.196, 15.829], [3.852, 0.43, 19.692], [3.841, 5.593, 22.43], [0.595, 6.18, 20.397], [2.08, 1.634, 23.612], [2.344, 4.391, 18.405], [2.069, 7.128, 22.233], [7.381, 4.743, 19.135], [3.909, 1.172, 21.669], [7.321, 2.476, 18.344], [10.405, 8.531, 17.703], [2.077, 2.646, 21.795], [5.591, 4.607, 22.927], [7.362, 3.758, 21.113], [0.32, 0.296, 23.457], [5.571, 7.127, 22.227], [3.83, 6.78, 24.17], [5.396, 1.888, 19.817], [0.326, 9.216, 24.758], [2.124, 1.518, 19.918], [5.395, 2.812, 17.619], [7.32, 9.219, 24.758], [0.647, 6.004, 16.609], [2.09, 4.604, 22.928], [0.331, 6.776, 24.176], [7.054, 6.31, 20.346], [7.346, 5.591, 22.429], [0.36, 3.696, 21.348], [5.237, 7.394, 18.305], [1.871, 4.23, 14.082], [5.58, 9.699, 22.898], [8.455, 3.154, 16.633], [0.763, 9.335, 20.272], [8.698, 9.495, 16.956], [7.311, 0.869, 19.616], [5.515, 2.696, 21.812], [2.077, 8.03, 24.038], [3.317, 10.011, 11.794], [2.061, 6.997, 18.486], [0.322, 1.226, 21.695], [9.084, 7.123, 22.232], [9.074, 9.694, 22.912], [2.025, 7.888, 20.336], [8.742, 10.192, 18.834], [8.097, 7.582, 16.938], [3.908, 5.752, 17.983], [7.052, 4.662, 17.148], [2.772, 9.842, 13.672], [9.656, 8.839, 13.598], [10.444, 3.172, 16.098], [1.434, 8.166, 14.186], [4.795, 10.135, 14.738], [7.831, 5.058, 11.15], [4.853, 8.982, 10.713], [4.34, 1.095, 17.661], [5.303, 4.391, 18.996], [5.916, 9.779, 19.622], [6.518, 6.453, 15.068], [10.493, 4.992, 14.818], [8.785, 1.162, 15.956], [7.996, 2.295, 11.766], [8.265, 4.159, 14.878], [5.293, 5.227, 13.112], [6.647, 10.177, 16.854], [4.643, 9.453, 16.865], [6.814, 0.62, 14.688], [1.408, 8.157, 16.492]]}, "structure_after_r2SCAN": {"cell_angstrom": [10.5, 10.5, 30.0], "elements": "Si O Si O O O O Si Si Si O Si Si O O O O O Si O O O Si Si O O Si O O Si Si O Si O O O O O Si O O Si O O O O O Si Si O O O O Si Si O O O O O O Si Si O O O O Si O Si O O O Hf Hf O Hf Hf O Hf Hf O O O O O O O O O Hf Hf Hf O O O O O O O Hf Hf Hf Hf O O O O Hf O O O Hf O O Hf O O O O O Hf O O O O O Hf O O O O Hf O Hf Hf Hf Hf O O O O O Hf O O Pa O Pa Dy O O O O Dy O O O O Dy O O O O O Pa Dy Pa", "tags": "111110010000110110011101010101100001001110000101001011000001110010111011222111211211211111222111121211121212111112122212112122121112111112111221111111111111111111111111", "positions_angstrom": [[7.475, 6.379, 10.185], [0.621, 8.358, 10.705], [4.861, 6.388, 12.032], [3.635, 2.426, 12.666], [7.213, 0.286, 10.037], [4.228, 0.771, 6.189], [3.615, 0.023, 8.543], [10.42, 6.965, 10.247], [8.544, 1.323, 6.305], [1.654, 8.799, 6.809], [7.317, 7.693, 6.286], [6.32, 3.353, 6.341], [7.817, 7.357, 15.254], [7.548, 3.519, 9.359], [10.498, 6.438, 8.73], [3.478, 7.584, 16.183], [9.838, 3.569, 10.36], [3.289, 8.769, 6.64], [4.272, 9.977, 7.158], [4.344, 7.593, 9.166], [0.602, 10.208, 12.467], [10.244, 9.738, 15.396], [1.027, 1.058, 6.02], [5.944, 3.46, 9.23], [3.034, 5.487, 8.206], [5.294, 2.831, 10.585], [7.544, 6.204, 6.928], [8.824, 7.275, 10.489], [8.376, 9.32, 8.169], [5.156, 2.394, 12.179], [8.317, 3.624, 10.736], [3.107, 3.1, 7.315], [0.102, 6.146, 7.15], [7.594, 2.522, 5.756], [7.888, 10.376, 5.889], [1.346, 3.192, 11.842], [9.104, 5.886, 6.621], [1.35, 9.315, 8.351], [0.803, 4.114, 10.675], [9.687, 10.508, 10.159], [4.372, 7.875, 12.434], [2.081, 4.222, 7.85], [1.308, 1.248, 7.626], [0.946, 4.78, 6.843], [2.177, 1.953, 5.242], [0.586, 5.715, 11.078], [8.712, 1.345, 7.949], [7.39, 0.828, 11.596], [7.343, 9.203, 6.889], [6.665, 4.953, 6.348], [6.093, 2.87, 13.38], [1.139, 9.95, 5.762], [5.786, 0.812, 12.038], [4.097, 6.01, 9.307], [8.544, 0.18, 9.073], [5.803, 9.532, 7.281], [6.145, 2.661, 7.819], [0.892, 7.412, 6.5], [7.179, 6.339, 8.507], [8.121, 10.424, 12.668], [1.566, 3.771, 9.303], [0.543, 10.01, 10.899], [2.012, 0.276, 8.737], [4.918, 3.121, 5.504], [6.437, 2.501, 15.819], [10.025, 1.533, 5.66], [1.601, 0.553, 10.224], [2.174, 2.941, 13.23], [5.282, 4.894, 9.022], [3.613, 2.255, 6.015], [3.82, 5.753, 10.908], [6.203, 7.014, 11.0], [2.038, 9.776, 22.758], [9.044, 8.105, 23.888], [0.305, 5.668, 22.28], [9.271, 4.469, 18.301], [9.126, 2.782, 21.718], [0.594, 5.38, 18.436], [9.053, 4.679, 22.785], [6.191, 4.515, 14.8], [5.393, 7.953, 20.151], [7.294, 6.86, 24.016], [1.68, 1.604, 14.052], [7.21, 1.285, 21.476], [5.542, 1.713, 23.462], [3.694, 9.098, 20.588], [2.371, 10.108, 15.63], [7.763, 8.954, 14.753], [9.101, 1.938, 19.867], [3.842, 6.484, 20.232], [3.785, 0.378, 23.295], [7.286, 0.377, 23.307], [5.541, 8.114, 23.882], [9.181, 6.892, 14.411], [3.77, 3.778, 21.262], [4.552, 4.348, 16.236], [3.079, 9.477, 18.179], [3.796, 9.3, 24.598], [0.638, 0.876, 17.574], [9.044, 1.709, 23.478], [0.177, 0.652, 19.5], [0.424, 1.227, 15.724], [3.792, 0.495, 19.579], [3.805, 5.672, 22.278], [0.566, 6.26, 20.25], [2.043, 1.713, 23.46], [2.327, 4.461, 18.271], [2.033, 7.206, 22.081], [7.336, 4.816, 18.973], [3.871, 1.269, 21.526], [7.277, 2.563, 18.225], [10.378, 8.545, 17.643], [2.044, 2.733, 21.658], [5.555, 4.686, 22.775], [7.326, 3.84, 20.963], [0.284, 0.375, 23.305], [5.535, 7.205, 22.076], [3.794, 6.858, 24.019], [5.343, 1.969, 19.661], [0.29, 9.295, 24.607], [2.084, 1.594, 19.777], [5.344, 2.846, 17.497], [7.284, 9.298, 24.607], [0.591, 6.047, 16.484], [2.054, 4.683, 22.777], [0.295, 6.854, 24.025], [7.016, 6.378, 20.192], [7.309, 5.67, 22.278], [0.325, 3.78, 21.188], [5.222, 7.496, 18.158], [1.93, 4.27, 14.058], [5.543, 9.778, 22.746], [8.452, 3.185, 16.524], [0.754, 9.41, 20.161], [8.705, 9.528, 16.883], [7.271, 0.949, 19.474], [5.479, 2.783, 21.671], [2.04, 8.108, 23.887], [3.334, 10.068, 11.698], [2.026, 7.028, 18.329], [0.29, 1.316, 21.55], [9.047, 7.202, 22.08], [9.038, 9.772, 22.761], [2.003, 7.949, 20.181], [8.72, 10.261, 18.738], [8.083, 7.613, 16.83], [3.88, 5.831, 17.815], [7.034, 4.713, 16.967], [2.805, 9.796, 13.583], [9.651, 8.875, 13.516], [10.448, 3.187, 15.977], [1.441, 8.185, 14.086], [4.813, 10.107, 14.677], [7.811, 5.097, 11.18], [4.889, 9.051, 10.664], [4.318, 1.099, 17.53], [5.279, 4.481, 18.818], [5.858, 9.854, 19.456], [6.525, 6.504, 14.932], [10.483, 5.006, 14.711], [8.79, 1.178, 15.868], [8.01, 2.321, 11.628], [8.288, 4.187, 14.768], [5.252, 5.274, 13.066], [6.651, 10.216, 16.76], [4.655, 9.472, 16.818], [6.806, 0.631, 14.63], [1.368, 8.192, 16.396]]}, "notes_on_the_results": {"known_limit": "Where our DFT code holds a lanthanide's 4f shell in the core, it uses pslibrary's PAW files with an added f projector. That projector was set by agreement with VASP, so a repeat in VASP isn't wholly independent. "}, "run_times": ["melt and quench of 2 cells with the learned potential PET-MAD, 64 runs (168 atoms): 2,068 to 5,717 s each on 4 vCPUs (AMD EPYC, Intel Xeon).", "r²SCAN relaxation in our DFT code, 128 runs (168 atoms): 324 to 1,745 s each on 16 vCPUs (AMD EPYC, Intel Xeon).", "HSE06 single point in our DFT code, 4 runs (168 atoms): 558 to 1,203 s each on 16 vCPUs (AMD EPYC, Intel Xeon)."]}